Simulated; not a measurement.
{"formula": "C4H8AsOPS2", "space_group": "P-1", "property": "electric field gradients and quadrupole couplings", "method": {"name": "r²SCAN+rVV10", "program": "dft", "known_error": "In our tests on 74 crystals, 83 quadrupole couplings of various elements lay typically 10% from the measured ones, and within 25% four times in five, though small ones can be far off."}, "notes": ["The gradients are for atoms at rest. Vzz is the tensor's principal value of largest size. A coupling is the size of eQVzz/h, for the isotope's tabulated quadrupole moment Q (Stone, IAEA, INDC(NDS)-0833, 2021). A site's number counts its element's sites in the structure's order.", "Our tests had no ²H. Where water or a CH₃, NH₃ or NH₄ group turns, a measured coupling is an average, and can be far smaller.", "The remaining notes are on the crystal's structure and ground state.", "In a crystal of molecules, the gap in r²SCAN+rVV10 was typically 35 to 45% narrower than by G₀W₀ in our tests."], "caution": "Some of these results are doubtful; see the notes after them.", "values": {"sites": {"C1": {"Vzz_1e21_V_per_m2": -0.56, "asymmetry": 0.82}, "C2": {"Vzz_1e21_V_per_m2": -0.91, "asymmetry": 0.71}, "C3": {"Vzz_1e21_V_per_m2": 2.54, "asymmetry": 0.48}, "C4": {"Vzz_1e21_V_per_m2": 2.78, "asymmetry": 0.56}, "H1": {"Vzz_1e21_V_per_m2": 2.74, "asymmetry": 0.03, "isotope": "2H", "quadrupole_coupling_size_MHz": 0.19, "highest_NQR_line_MHz": 0.144}, "H2": {"Vzz_1e21_V_per_m2": 2.69, "asymmetry": 0.01, "isotope": "2H", "quadrupole_coupling_size_MHz": 0.186, "highest_NQR_line_MHz": 0.14}, "H3": {"Vzz_1e21_V_per_m2": 2.67, "asymmetry": 0.04, "isotope": "2H", "quadrupole_coupling_size_MHz": 0.184, "highest_NQR_line_MHz": 0.14}, "H4": {"Vzz_1e21_V_per_m2": 2.74, "asymmetry": 0.03, "isotope": "2H", "quadrupole_coupling_size_MHz": 0.189, "highest_NQR_line_MHz": 0.144}, "H5": {"Vzz_1e21_V_per_m2": 2.7, "asymmetry": 0.03, "isotope": "2H", "quadrupole_coupling_size_MHz": 0.186, "highest_NQR_line_MHz": 0.141}, "H6": {"Vzz_1e21_V_per_m2": 2.71, "asymmetry": 0.04, "isotope": "2H", "quadrupole_coupling_size_MHz": 0.187, "highest_NQR_line_MHz": 0.142}, "H7": {"Vzz_1e21_V_per_m2": 2.72, "asymmetry": 0.02, "isotope": "2H", "quadrupole_coupling_size_MHz": 0.188, "highest_NQR_line_MHz": 0.142}, "H8": {"Vzz_1e21_V_per_m2": 2.54, "asymmetry": 0.03, "isotope": "2H", "quadrupole_coupling_size_MHz": 0.176, "highest_NQR_line_MHz": 0.133}, "As": {"Vzz_1e21_V_per_m2": -24.7, "asymmetry": 0.43, "Vzz_axis": "at 69° to its shortest bond (to S)", "isotope": "75As", "quadrupole_coupling_size_MHz": 185, "highest_NQR_line_MHz": 95.5}, "P": {"Vzz_1e21_V_per_m2": 2.67, "asymmetry": 0.52}, "O": {"Vzz_1e21_V_per_m2": 8.69, "asymmetry": 0.26, "isotope": "17O", "quadrupole_coupling_size_MHz": 5.38, "highest_NQR_line_MHz": 1.59}, "S1": {"Vzz_1e21_V_per_m2": -20.7, "asymmetry": 0.73, "isotope": "33S", "quadrupole_coupling_size_MHz": 34.8, "highest_NQR_line_MHz": 18.9}, "S2": {"Vzz_1e21_V_per_m2": -22.9, "asymmetry": 0.65, "isotope": "33S", "quadrupole_coupling_size_MHz": 38.4, "highest_NQR_line_MHz": 20.5}}}, "structure": {"cell": {"a": 6.475, "b": 6.742, "c": 10.326, "alpha": 72.2, "beta": 78.77, "gamma": 63.04}, "sites": [["C", "2i", 0.024, 0.3492, 0.3647], ["C", "2i", 0.1772, 0.2112, 0.8421], ["C", "2i", 0.1843, 0.6707, 0.5453], ["C", "2i", 0.4255, 0.1296, 0.7814], ["H", "2i", 0.0907, 0.4477, 0.3977], ["H", "2i", 0.0755, 0.1581, 0.798], ["H", "2i", 0.1316, 0.7822, 0.4443], ["H", "2i", 0.1662, 0.1787, 0.3685], ["H", "2i", 0.1726, 0.1404, 0.9526], ["H", "2i", 0.317, 0.5047, 0.5311], ["H", "2i", 0.4342, 0.168, 0.6703], ["H", "2i", 0.5203, 0.9443, 0.8213], ["As", "2i", 0.3324, 0.6084, 0.8378], ["P", "2i", 0.0294, 0.5209, 0.8154], ["O", "2i", 0.1907, 0.3947, 0.0971], ["S", "2i", 0.3161, 0.8048, 0.6135], ["S", "2i", 0.407, 0.7516, 0.1667]], "relaxed_in": "r²SCAN+rVV10", "starting_structure": "a measured one from the Crystallography Open Database"}, "ground_state": {"method": "r²SCAN+rVV10", "program": "dft", "energy_above_hull_meV_per_atom": 98, "magnetic_order": "none"}, "notes_on_the_results": {"notes": ["By Löwdin's projections, As's p orbital along the axis of Vzz holds 1.25 electrons, and the two across it 0.84 each on average. These counts move charge from anions to cations, so they compare only between sites with like neighbours, and to about 0.03 electron. In our tests such counts followed large changes of a gradient, but not always those of about 10%.", "Where the asymmetry is near 1, Vzz's sign and axis say little."]}, "run_times": {"this_property": ["r²SCAN+rVV10 single point with electric field gradients (34 atoms, 120 k-points): 17 s on 16 vCPUs (Intel Xeon).", "r²SCAN+rVV10 single point (34 atoms, 120 k-points): 13 s on 16 vCPUs (AMD EPYC).", "Together these used 8.0 vCPU-minutes."]}}